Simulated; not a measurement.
{"formula": "Ca2NiPtZn", "space_group": "Imm2", "property": "plasma frequency and Fermi velocity", "method": {"name": "r²SCAN", "program": "The DFT code and BoltzTraP2 26.3.1", "known_error": "In our tests on 28 metals, its plasma frequencies missed the measured ones by 13% in the median and were mostly too high, most of all in the magnets Fe and FeSn, at 1.7 and 2.6 times the measured."}, "notes": ["BoltzTraP2 interpolated the bands from 331 irreducible k-points. The sums over the Fermi surface are at 300 K, without spin–orbit coupling. The plasma frequency is Drude's, unscreened. All electrons are taken to have one mean free path λ, which isn't calculated. Correlations that make electrons heavier are left out."], "structure": {"cell": {"a": 4.185, "b": 8.746, "c": 5.434}, "sites": [["Ca", "4d", 0, 0.3019, 0], ["Ni", "2a", 0, 0, 0.2512], ["Pt", "2a", 0, 0, 0.7301], ["Zn", "2b", 0, 0.5, 0.5116]], "relaxed_in": "r²SCAN", "starting_structure": "a calculated one from the Open Quantum Materials Database"}, "values": {"plasma_frequency_eV": 4.77, "rms_fermi_velocity_1e5_m_per_s": 6.06, "resistivity_times_mean_free_path_1e-16_ohm_m2": 13.9, "lowest_plasma_frequency_eV": 4.11, "highest_plasma_frequency_eV": 5.36, "resistivity_times_mean_free_path_along_best_axis_1e-16_ohm_m2": 11.0, "resistivity_times_mean_free_path_along_worst_axis_1e-16_ohm_m2": 18.7}, "ground_state": {"method": "r²SCAN", "program": "dft", "energy_above_hull_meV_per_atom": 6, "magnetic_order": "none"}, "notes_on_the_results": {"notes": ["The plasma frequency is 5.36 eV along a, 4.74 along c and 4.11 along b, with a root mean square of 4.77. On their own k-mesh, these sums have 0.47 states per eV and atom at the Fermi level.", "The resistivity times λ is 11.0 × 10⁻¹⁶ Ω m² along a, 13.9 along c and 18.7 along b, with a harmonic mean of 13.9."]}, "run_times": {"this_property": ["r²SCAN single point with band energies, 3 runs (5 atoms, 480 k-points): from 24 s (bands at 130 k-points) to 34 s (bands at 320 k-points) on 4 vCPUs (AMD EPYC), summing to 90 s.", "BoltzTraP2, band interpolation and Boltzmann transport, 2 runs (5 atoms, 4 bands): 7 s (130 irreducible k-points) and 8 s (331 irreducible k-points) on 4 vCPUs (Intel Xeon).", "Together these used 7.0 vCPU-minutes."]}}